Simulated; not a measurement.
{"formula": "Zr3Cu4Si6", "space_group": "I4/mmm", "property": "surface energy and work function", "of": {"face": "(1 0 1)", "termination": "half a plane of Zr, with Cu at 0.33 Å, Si at 0.53 Å and Si at 0.92 Å beneath it as cut"}, "method": {"name": "r²SCAN on a slab", "program": "dft"}, "notes": ["The cut leaves half of one plane on each side, and a face that ends in a whole plane can have very different values.", "The slab is bare and stoichiometric. A learned potential (PET-OMat) chose its cut and starting positions, from which r²SCAN relaxed it."], "caution": "Some of these results are doubtful; see the notes after them.", "values": {"surface_energy_J_per_m2": null, "work_function_eV": null}, "structure": {"cell": {"a": 3.713, "c": 28.19}, "sites": [["Zr", "2a", 0, 0, 0], ["Zr", "4e", 0, 0, 0.3256], ["Cu", "8g", 0, 0.5, 0.0899], ["Si", "4d", 0, 0.5, 0.25], ["Si", "4e", 0, 0, 0.1446], ["Si", "4e", 0, 0, 0.4591]], "relaxed_in": "r²SCAN", "starting_structure": "a measured one from the Crystallography Open Database", "slab": {"atoms": 78, "thickness_A": 11.0, "surface_cell": {"a": 3.71, "b": 28.43, "gamma": 90.0}}}, "ground_state": {"method": "r²SCAN", "program": "dft", "energy_above_hull_meV_per_atom": 0, "magnetic_order": "none"}, "notes_on_the_results": {"notes": ["More than 3.5 Å below the face, neighbouring atoms move 0.6 Å against each other as the slab relaxes, so it may no longer be a piece of this crystal. So its figures are unreliable, and none is given as a value.", "The cut breaks 18.9 Zr–Si (2.76 to 2.87 Å), 11.4 Zr–Cu (3.02 to 3.14 Å), 7.6 Cu–Cu (2.63 Å), 7.6 Cu–Si (2.31 to 2.41 Å), 3.8 Si–Si (2.63 Å) and 1.9 Zr–Zr (3.71 Å) bonds per nm², for the two new faces together."], "on_the_method": {"known_error": "None applies, since it gives no value."}}, "run_times": {"this_property": ["The learned potential PET-OMat, first guess at the structure, which DFT may not use (13 atoms): 8 s on 4 vCPUs (Intel Xeon).", "The learned potential PET-OMat, screening and relaxations of candidate slabs, 4 runs (at most 112 atoms): from 29 s (1 face) to 4.4 min (13 faces) on 16 vCPUs, summing to 7.2 min.", "r²SCAN relaxation in a fixed cell, 5 runs (cell with vacuum): from 16 s (13 atoms, 100 k-points, 5 steps) to 4.9 min (78 atoms, 20 k-points, 8 steps) on 16 vCPUs (AMD EPYC), summing to 8.6 min.", "r²SCAN single point, 9 runs: from 28 s (13 atoms, 1,125 k-points) to 2.4 min (78 atoms, 30 k-points, cell with vacuum) on 16 vCPUs (AMD EPYC), summing to 9.7 min.", "r²SCAN single point (13 atoms, 225 k-points, cell with vacuum): 26 s on 4 vCPUs (AMD EPYC).", "Together these used 6.8 vCPU-hours.", "These runs were for 5 cuts of its faces together."]}}